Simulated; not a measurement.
{"material": "amorphous SiO₂/largely crystalline HfO₂ with an oxide layer of 75% Ga and 25% Nb", "family": "dipole layers between amorphous silica and largely crystalline hafnia", "design": {"dopant": "Nb", "codopant": "Ga", "share": 75}, "added_cations_1e14_per_cm2": {"Ga": 5.44, "Nb": 1.81}, "method": "Learned potentials made this structure. NEP89 quenched the two films, and PET-MAD relaxed them, and then, with every mass set to 25 u, melted the middle of the stack at 5000 K, held it at 3200 K for 4.5 ps, cooled it to 1400 K in 9 ps and then to 100 K, and relaxed it. r²SCAN in our DFT code at 500 eV (PAW, Γ point, dipole correction) then relaxed it for up to 12 steps, towards 0.12 eV/Å. Atoms tagged 0 stayed where the potentials put them, and those tagged 2 moved as one body. The undoped stacks' and crystalline oxides' values were calculated beforehand in our DFT code, with the same PAW files. A threshold shift is the vacuum step of a blank, which is the same stack with a layer of HfO₂, less this stack's.", "check_against_measurements": {"summary": "This method missed its check against measured shifts twice. At first, against the stack with no layer, only three of La, Al, Y, Mg and Sc had the right sign, where four were asked. The blank was brought in after that, and Ti, Ta, Sr and three lanthanides were tried, the last with Y standing in for them in the melt. Differences between layers were then 0.32 V off (root mean square), where 0.25 was allowed and predicting no change gives 0.44. Against the blank, ten of the 11 shifts were too negative, and two of the three measured as positive weren't reproduced. The most negative shift was about twice the largest reported for it, and for the four new elements with negative measured shifts, differences were no better than predicting none. So the check supports a large change's direction, and not its size. Most measured doses are unknown, and two values are inferred from abstracts. The other elements, and the gap, thickness and energy, are unchecked.", "properties": {"threshold shift": {"bar": "missed, with differences between layers 0.32 V off, where 0.25 was allowed and predicting no change gives 0.44, and two of three measured positive shifts not reproduced", "least_change_taken_as_resolved": "0.75 V"}}}, "limits": "There is no silicon channel, gate metal or fixed charge, and the layer was put at the interface by hand. The potentials have no explicit long-range electrostatics. PET-MAD's energies favour large dipoles more than r²SCAN's do, so it probably exaggerates differences between layers. The slab's free faces can set its gap. The melt's height is fixed by an assumed volume for each oxide, which the added thickness mostly repeats.", "zero_of_the_shifts": "The blank only adds HfO₂ to HfO₂, which should shift nothing, yet its vacuum step lies 0.26 ± 0.05 V from that of the stack with no layer, for an unknown cause. So the zero of these shifts is unsure by about that much, and those from the blank were mostly more negative than the measured ones.", "cells": 126, "threshold_shift_V": {"mean": 0.107, "standard_error": 0.062}, "added_thickness_angstrom": {"mean": 2.37, "standard_error": 0.021}, "slab_gap_r2SCAN_plus_HSE06_opening_eV": {"mean": 4.59, "standard_error": 0.04}, "energy_per_cation_from_crystalline_oxide_eV": {"mean": 0.179, "standard_error": 0.028}, "single_cells_shifts_V": [0.62, -0.53, 0.48, 0.95, 0.24, 1.28, 0.8, -0.21, 1.11, 0.35, -1.39, -0.2, -2.68, 0.07, 0.41, -0.31, -0.92, 0.93, 0.83, -0.56, 0.63, -0.88, 0.55, 0.86, 0.08, -0.86, -0.29, -0.19, -0.13, 0.89, -0.01, -0.78, 0.24, -0.07, -0.83, -1.25, -0.19, 0.47, 0.72, -0.92, -0.27, -0.38, 0.23, -0.64, 0.05, 1.26, 1.58, 0.45, -0.35, 0.37, -0.66, 0.49, 0.05, 0.81, 0.38, -1.06, 0.38, 0.58, -0.15, 0.6, -0.24, 0.55, 1.03, 0.04, 0.75, -0.06, -0.35, 0.2, 0.17, 0.07, 0.59, 1.31, 0.41, 0.28, 0.44, -0.57, -0.17, -0.15, -0.07, 0.61, -0.15, -0.59, -0.36, -0.29, 0.2, -1.52, 1.33, 0.69, 0.45, 0.06, -0.96, 1.12, 0.33, 0.87, -0.2, -0.76, 0.11, 0.4, 0.1, -0.4, -0.31, 1.17, 0.05, 0.36, 0.09, 0.9, 0.82, 0.82, -0.96, 1.04, -0.9, 0.28, 0.06, 0.19, 1.0, -0.86, 0.19, 0.47, -0.17, 0.03, 1.03, -0.42, 0.92, -0.61, 0.65, -0.59], "report": "Means over 126 cells, each ± its standard error. Learned potentials melted, quenched and relaxed them, and r²SCAN relaxed their middles further.\nLeft out: 2 because the gap was under 0.2 eV.\nThreshold shift from the blank: +0.11 ± 0.06 V. Single cells scatter by 0.69 V, with quartiles of −0.30, +0.11 and +0.60 V.\nThat is a dipole of +0.04 ± 0.02 D for each added cation, counted positive where the hafnia's side is positive.\nFrom the stack with no layer, the shift would be +0.37 ± 0.07 V. The check against measurements didn't settle which zero is better.\nFormal ionic charges on the same atoms, with no electronic screening, would give −0.24 ± 0.30 V from the blank.\nIn 4 of the cells, HSE06 at fixed atoms moves the shift by +0.01 ± 0.02 V. That isn't included.\nNo measured shift was compared for Ga.\nNo measured shift was compared for Nb.\nGa: effective coordination number 4.0, with Ga–O bonds of 1.86 Å. Of its oxygens, 34% also bind Si and 58% Hf. Its depths have a standard deviation of 2.0 Å.\nNb: effective coordination number 4.5, with Nb–O bonds of 1.91 Å. Of its oxygens, 22% also bind Si and 58% Hf. Its depths have a standard deviation of 1.5 Å.\nAgainst the stack with no layer, Si–O–Si bridges change by −1.4 ± 0.2 a cell, and oxygens on just one Si by +2.9 ± 0.4. Against the blank, whose HfO₂ itself opens about two bridges, they change by +0.6 ± 0.2 and −1.1 ± 0.4.\nThickness added to the stack with no layer: +2.37 ± 0.02 Å. The melt was held 2.32 Å taller, by an assumed 32.0 Å³ for each added cation with its oxygen, so this thickness mostly repeats an input.\nGap of the whole slab: 4.59 ± 0.04 eV, against 5.09 in the blank. It is r²SCAN's mean of 3.43 eV, plus the 1.16 eV that HSE06 adds in 4 of the cells.\nIn r²SCAN the highest filled state lies 95% on O, with 24% in the two unmelted outer layers. In r²SCAN the lowest empty state lies 55% on Nb, 34% on O, 6% on Hf, with 3% in the two unmelted outer layers. A state's shares are as our DFT code divides it among the atoms, and another division would give other shares.\nEnergy to take in a cation from Ga₂O₃ (space group 12, relaxed in r²SCAN in VASP) and Nb₂O₅ (space group 15, relaxed in r²SCAN in VASP): +0.18 ± 0.03 eV. It includes what the fast quench leaves in the glass.\nr²SCAN's root mean square force on the melted atoms was 0.16 eV/Å before it relaxed them. The largest force left in a cell has a median of 0.10 eV/Å, and is at most 1.90.", "run_times": ["melt and quench of 2 cells with the learned potential PET-MAD, 64 runs (166 atoms): 2,062 to 4,913 s each on 4 vCPUs (AMD EPYC, Intel Xeon).", "r²SCAN relaxation in our DFT code, 128 runs (166 atoms): 105 to 1,262 s each on 16 vCPUs (AMD EPYC, Intel Xeon).", "HSE06 single point in our DFT code, 4 runs (166 atoms): 441 to 734 s each on 16 vCPUs (AMD EPYC)."]}